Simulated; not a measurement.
{"defect": "a dangling bond on Ga, backed by three N", "passivant": "H", "place": "0.7 Å into the GaN from interface 1, the Ga face, (0001), of GaN under HfO₂", "stack": "HfO₂ on GaN(0001)", "series": ["one dangling bond's passivants (at H165, a dangling bond on Ga, backed by three N) in a stack of HfO₂ on GaN(0001), by the passivant", "H on the dangling bonds in a stack of HfO₂ on GaN(0001)"], "model": "The clean cell has 263 atoms and is 11.5 × 11.5 Å in the plane. It repeats 13 Å of GaN and 10 Å of amorphous HfO₂, with no vacuum. The cell is a periodic stack of 13 Å of GaN(0001), at its own r²SCAN lattice in the plane, and 10 Å of amorphous HfO₂, of about 9.7 g/cm³. The channel's two faces have 14 Ga–O, 12 N–Hf, 3 N–H and 1 Ga–H bonds. The film has just enough oxygen to close every shell. The learned potentials NEP89 and PET-MAD melted the film and cooled it over about 110 ps, with restraints that kept the faces' chosen bonds, the layers and a small dipole, and kept it from crystallising. It was chosen from several such quenches for a clean gap and a weak field in the channel, in r²SCAN. r²SCAN made and undid 12 defects in it, to let it settle, and relaxed its atoms and its period. A real interface has many local structures, and this is only one model.", "method": "Plane-wave PAW DFT in our DFT code, with waves that fade out about a cutoff of 510 eV and end at 561, the one k-point (¼, ¼, ¼) and 0.01 eV of Gaussian smearing. The meta-GGA r²SCAN and the screened hybrid HSE06 each relaxed all the atoms, at a fixed lattice. The learned potential PET-MAD, which knows no charge, relaxed 11 starts of the bare defect and 13 with the passivant, and proposed their forms. Rough neutral single points, and then the relaxed states' orbitals, suggested which charges could be stable with the Fermi level between about -1.1 and 4.5 eV on HSE06's scale below. No charge past ±4 was tried, nor past ±2 in a cell that differs from the clean one only by an O atom or an added H. r²SCAN relaxed the likeliest forms, and any that were built by rule, with the charge +1, 0 or −1 when bare and +2 or 0 with the passivant. In each charge that the passivated one held, it also relaxed any new form among the lowest two that another learned potential found from those forms and 32 or more distortions. HSE06 relaxed the lowest of them, and further starts. Each charge's lowest state was then solved again with a free spin and a search for lower electronic states. A charge counts only if it stays at the defect, and its periodic images are removed by this study's own solution of Komsa and Pasquarello's model for layered dielectrics. The single points are only of the charges that HSE06 holds. So small a cell can't show a shallow level. A layer's band edges are calculated apart, in the same functional on a k-mesh, and lined up by the potential at its inner atoms. They are the bulk material's, and lack a thin layer's confinement, though a monolayer's are those of the lone sheet. A crystal's have r²SCAN's shift from spin–orbit coupling, which nothing else has, and a glass's lie in the tails of its bands. No energy has vibrations or temperature.", "known_errors": "Against 10 measured activation energies of H₂'s reaction with dangling bonds and of the H's loss, with zero-point terms, HSE06 was 0.35 eV off on average (16% of their size). That missed our marks, but beat predicting no change between like cases. The others' mean misses were: HISS 0.36 eV (17%), r²SCAN 0.39 eV (18%). At the Si and Ge of a channel, its barriers counted from H₂ in the gas were on average 0.33 eV too low (21%), and its energies to free an H atom 0.48 eV too high (18%). Some of the measured barriers count from H₂ dissolved in the oxide, which could move that first error by 0.1 eV (6%) either way. Those are all in Si, SiGe, SiC or SiO₂, and no other material's, passivant's or step's energy was checked. r²SCAN's anharmonic X–H stretches were on average 2.6% from 12 measured ones, some of them on free surfaces. That failed our check, as it did no better between like cases than predicting no change. Against 10 measured levels of dangling bonds at Si and SiC under SiO₂, HSE06 was 0.58 eV off on average (28% of the gap). That failed our check, as it did no better between like cases than predicting no change. On Si its +1/0 levels were on average 0.31 eV too low (28%), and its 0/−1 levels 0.13 eV too high (12%). On SiC those of a C adatom over a second-layer C, which may not be the measured centre, were 2.01 eV too high (62%). On the hollow site, which was tried afterwards, its +1/0 level was 0.43 eV too low (13%), and its 0/−1 level 0.92 eV too high (28%). Against 46 measured levels of main-group defects in bulk crystals, placed in the middle of such stacks' channels, HSE06 gave a value for 43, and was 0.13 eV off on average (7% of the gap). That missed our marks, but beat predicting no change between like cases. Against 24 measured levels of transition metals placed likewise, HSE06 was 0.18 eV off on average (13% of the gap). That passed our check. Against 9 measured levels in insulators, which are less surely assigned, HSE06 gave a value for 7, and was 0.54 eV off on average (8% of the insulator's calculated gap), mostly too low. That missed our marks, but beat predicting no change between like cases. Against 36 measured valence offsets at insulators, HSE06 was 0.73 eV off on average (36% of their size), mostly too low. That missed our marks, but beat predicting no change between like cases. HSE06's isotropic hyperfine couplings were a median of 22% from 9 measured ones. That missed our marks, but beat predicting no change between like cases. This stack's HSE06 barrier for holes from GaN into amorphous HfO₂, at its (0001) face, is 0.45 eV (75%) over the median of 5 laboratories' measurements, which span 1.1 eV. This stack's HSE06 barrier for holes from GaN into amorphous HfO₂, at its (000-1) face, is 0.71 eV (51%) under one laboratory's measurement. A 4×4 k-mesh moved r²SCAN's formation energies of seven defects by up to 0.03 eV (about 1%) in a stack on Si that is 12 Å wide, and a Si vacancy's by 0.18 eV (about 5%) in one of 11 Å. The search for forms had one round unless the method says two, and it can miss a lower one, above all in a glass. After one round, a harder search put some charge over 0.1 eV lower in r²SCAN in 18 of 70 random defects, by 0.55 eV on average (19% of those formation energies) and up to 1.3. After two, a third round did so in 8 of 50 others, by 0.47 eV on average (23% of those formation energies) and up to 1.0. A state with fewer than two unpaired electrons had our DFT code's light search for lower electronic states, and its standard one lowered none of 180 such states. In 139 defects, VASP's r²SCAN levels on the same structures differed by 0.02 eV on average (0.8% of the first layer's HSE06 gap). In 73 cases drawn at random, a wider search from another seed found a passivated form over 0.1 eV lower in r²SCAN for 21, by up to 3.44 eV (74% of its binding energy). In 69 cases, VASP's r²SCAN binding energy on the same structures differed by 0.03 eV on average (0.5%).", "notes": ["The passivated site is the clean stack's own, which was built round this H.", "In each charge the search preferred forms in which the passivant stays as a cap on that atom. One with other bonds can be lower.", "At the valence edge the capped site is only metastable, as HSE06 puts it 2.94 eV over the bare defect and a separate proton. The energies given are the capped site's, and no form with the H as a proton beside the bare defect is counted.", "The lone interstitial: In HSE06's charge +1 it brings the new bonds N13–Ga58 and N73–H264. In HSE06's charge −1 it brings the new bonds Ga55–H264, Ga56–H264 and Ga58–H264.", "Bare: At a level outside the gap of GaN, one of the two charges would in time give its carrier to those bands. It stays at the defect here, since this thin cell's gap is wider or its own atoms hold it.", "With the passivant: Other charges were tried only in r²SCAN, which gave none that HSE06 took up. This cell can't show a shallow level.", "With the passivant: The defect may have further levels in its own layer's wider gap, since a charge whose orbital lies in the bands of GaN can't be kept on it here."], "conventions": "Edges, levels and orbitals count from each functional's own valence edge of GaN, where that layer comes nearest to the bare defect, though a lone interstitial inside that layer counts from the edge at its own place. A built-in field makes that edge vary with depth, which moves any energy that changes the charge. A binding energy is what it takes to remove the passivant, and a reaction energy is negative where passivation gives energy off. An energy at an edge or at mid-gap has the Fermi level there in GaN, and each defect in its lowest held charge. Atoms keep their numbers in the clean stack, added ones follow those, and z runs across the layers. Each near atom is at its periodic image nearest the defect, so a bond may cross the cell's edge. An IAO charge is an atom's charge in our DFT code's intrinsic atomic orbitals.", "band_edges_eV": {"HSE06": {"GaN": {"valence": 0.0, "conduction": 3.21}, "amorphous HfO₂": {"valence": -1.06, "conduction": 4.5}}, "HISS": {"GaN": {"valence": 0.0, "conduction": 4.06}, "amorphous HfO₂": {"valence": -1.24, "conduction": 5.12}}, "TASK": {"GaN": {"valence": 0.0, "conduction": 3.11}, "amorphous HfO₂": {"valence": -0.93, "conduction": 4.39}}, "r²SCAN": {"GaN": {"valence": 0.0, "conduction": 2.36}, "amorphous HfO₂": {"valence": -0.84, "conduction": 3.6}}, "G₀W₀ from HSE06, in the bulk crystal, on HSE06's scale, with no like correction to the defect's levels": {"known_error": "G₀W₀'s edges aren't shown to be better than the hybrids'. It has no vertex terms or vibrations, its gap of Si is 1.41 eV, or 26% over the 1.12 measured at room temperature, and a start from r²SCAN made seven crystals' gaps 6 to 15% narrower.", "GaN": {"valence": -0.8, "conduction": 3.11}}}, "binding_energy_eV": {"against a free H atom": {"with both in charge 0": {"HSE06": 3.48, "HISS": 3.59, "r²SCAN": 3.54}, "at the valence edge": {"HSE06": 0.6, "HISS": 0.24, "r²SCAN": 1.35}, "at mid-gap": {"HSE06": 2.21, "HISS": 2.27, "r²SCAN": 2.53}, "at the conduction edge": {"HSE06": 3.48, "HISS": 3.38, "r²SCAN": 3.54}}, "against interstitial H, as found at one place 5.1 Å into the GaN": {"at the valence edge, where HSE06 gives that the charge +1": {"HSE06": -2.94, "r²SCAN": -1.65}, "at mid-gap, where HSE06 gives that the charge +1": {"HSE06": 0.27, "r²SCAN": 0.72}, "at the conduction edge, where HSE06 gives that the charge −1": {"HSE06": 2.81, "r²SCAN": 2.9}}}, "reaction_energy_at_mid-gap_eV": {"exchanging atoms with H₂ molecules": {"HSE06": 0.06, "HISS": 0.0, "r²SCAN": -0.2}}, "effect on the gap of GaN": {"bare, it has a deep level in the gap; with the passivant, it is neutral across the gap": ["HSE06", "HISS", "r²SCAN"]}, "lowest_held_charges_as_the_Fermi_level_rises_through_that_gap": {"bare": {"HSE06": ["+1", "0"], "HISS": ["+1", "0", "−1"], "TASK": ["+1", "0", "−1"], "r²SCAN": ["+1", "0"]}, "passivated": {"HSE06": ["0"], "HISS": ["0"], "r²SCAN": ["0"]}}, "charge_transition_levels_eV": {"bare": {"+1/0": {"HSE06": 2.88, "HISS": 3.35, "TASK": 2.32, "r²SCAN": 2.18}, "0/−1": {"HSE06": 3.3, "HISS": 3.85, "TASK": 2.98, "r²SCAN": 2.68}}, "passivated": "No deep level was found."}, "agreement_of_the_functionals": {"spread_of_the_binding_energy_at_mid-gap": "0.32 eV, or 14% of HSE06's binding energy", "all_give_the_reaction_with_the_elements_one_sign": false, "all_give_one_effect_on_the_gap": true}, "bare_at_mid-gap_in_HSE06": [{"charge": "+1", "net_spin_moment_mu_B": 0, "atoms": [{"atom": "Ga150", "bonds_angstrom": {"N134": 1.873, "N132": 1.874, "N135": 1.882}, "bond_angles_degrees": [116.8, 118.4, 119.1], "iao_charge": 0.96, "iao_charge_in_the_clean_stack": 0.67}], "largest_move_of_a_host_atom_angstrom": {"within 5 Å": 0.47, "beyond": 0.05}, "localised_orbitals": [{"eV": 4.26, "spin": "both", "filling": 0.0, "share_on_the_near_atoms": 0.43, "largest_shares": {"Ga150": 0.23, "N135": 0.04, "N132": 0.04, "N134": 0.04}}], "included_correction_for_periodic_images_eV": 0.09}], "passivated_in_HSE06": [{"charge": "0", "net_spin_moment_mu_B": 0, "atoms": [{"atom": "Ga150", "bonds_angstrom": {"H165": 1.558, "N134": 1.972, "N132": 1.977, "N135": 1.987}, "bond_angles_degrees": [105.9, 107.0, 107.6, 108.7, 112.3, 114.8], "iao_charge": 0.67, "iao_charge_in_the_clean_stack": 0.67}, {"atom": "H165", "bonds_angstrom": {"Ga150": 1.558}, "iao_charge": -0.14, "iao_charge_in_the_clean_stack": -0.14}], "distances_across_the_defect_angstrom": {"Ga150–H165": 1.56}, "largest_move_of_a_host_atom_angstrom": {"within 5 Å": 0.0, "beyond": 0.0}, "included_correction_for_periodic_images_eV": 0.0, "near_atoms_angstrom": {"Ga150": [0.01, -0.05, -0.78], "H165": [-0.01, 0.05, 0.78], "N135": [0.51, 1.73, -1.51], "N132": [-1.75, -0.53, -1.53], "N134": [1.32, -1.32, -1.51], "O164": [0.4, -2.96, 0.96], "O159": [-1.0, 2.87, 0.97], "Ga144": [-0.87, 2.93, -0.95], "Ga147": [-3.1, 0.73, -0.85], "Ga149": [0.84, -3.08, -0.82], "Ga136": [2.27, 2.24, -0.86], "Ga139": [3.08, -0.76, -1.0], "Ga146": [-2.2, -2.31, -0.97], "O162": [-3.22, 0.71, 1.01], "O259": [-2.06, -0.19, 2.87], "Hf201": [-1.99, 1.88, 2.5], "Ga120": [0.49, 1.72, -3.48], "Ga117": [-1.74, -0.54, -3.48], "Ga119": [1.33, -1.32, -3.47]}}], "hydrogen's_vibrations_in_r²SCAN": {"charge": "0", "stretches_with_only_that_bond's_atoms_moving_per_cm": [{"bond": "Ga150–H165", "length_angstrom": 1.553, "with_H": {"harmonic": 1953, "anharmonic_fundamental": 1891}, "with_D": {"harmonic": 1392, "anharmonic_fundamental": 1360}}], "harmonic_modes_of_its_H_with_all_other_atoms_held_per_cm": [598, 639, 1944], "their_zero_point_energy_eV": {"H": 0.197, "D": 0.139}}, "charges_tried_and_not_held_with_the_passivant": {"r²SCAN": {"+2": "a hole lay in the stack's own filled states, wholly or in part"}}, "run_times": ["r²SCAN relaxation in our DFT code, 33 runs (262 to 264 atoms): 155 to 1,145 s each on 16 vCPUs (AMD EPYC, Intel Xeon, Intel Xeon 6975P-C).", "search of the defect's forms with the learned potential PET-MAD, 4 runs (262 to 264 atoms): 109 to 352 s each on 16 vCPUs (AMD EPYC, Intel Xeon).", "r²SCAN single point with a search for lower states in our DFT code, 7 runs (262 to 264 atoms): 174 to 479 s each on 32 vCPUs (AMD EPYC, Intel Xeon).", "r²SCAN rough single points on the proposed forms in our DFT code, 10 runs (262 to 264 atoms): 165 to 428 s each on 16 vCPUs (AMD EPYC, Intel Xeon, Intel Xeon Platinum 8488C).", "HSE06 relaxation in our DFT code (263 atoms): 33 s on one H200.", "HSE06 single point with a search for lower states in our DFT code, 4 runs (262 to 263 atoms): 1,140 to 4,549 s each on 32 vCPUs (AMD EPYC, AMD EPYC 9755, Intel Xeon).", "HSE06 relaxation in our DFT code, 3 runs (262 atoms): 409 to 1,496 s each on 32 vCPUs (AMD EPYC 9755, Intel Xeon).", "HISS single point with a search for lower states in our DFT code, 4 runs (262 to 263 atoms): 69 to 80 s each on one H100.", "HISS single point with a search for lower states in our DFT code (263 atoms): 1,463 s on 32 vCPUs (AMD EPYC).", "TASK single point with a search for lower states in our DFT code, 3 runs (262 atoms): 18 to 29 s each on one H100.", "TASK single point with a search for lower states in our DFT code (263 atoms): 170 s on 32 vCPUs (AMD EPYC).", "r²SCAN relaxation in our DFT code, 4 runs (263 atoms): 10 to 19 s each on one H100.", "relaxations with a learned potential, and not DFT, 7 runs (263 to 264 atoms): 4 to 13 s each on one shared H100.", "r²SCAN single point with a search for lower states in our DFT code, 3 runs (263 to 264 atoms): 17 to 18 s each on one H100.", "HSE06 relaxation in our DFT code, 4 runs (263 to 264 atoms): 21 to 39 s each on one H100.", "HSE06 single point with a search for lower states in our DFT code, 4 runs (263 to 264 atoms): 57 to 62 s each on one H100.", "r²SCAN displacements of hydrogen in our DFT code (263 atoms): 1,133 s on 16 vCPUs (AMD EPYC 9755)."]}